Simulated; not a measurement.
{"formula": "Ga2O3", "space_group": "C2/m", "property": "a dopant's or impurity's charge states, levels and formation energy", "of": {"defect": "W on Ga's site", "site": ["Ga", "4i", 0.3413, 0, 0.1856]}, "series": ["Guests on Ga's site in Ga2O3 (C2/m)", "W on Ga's site in different crystals"], "results": {"r²SCAN": {"method": {"name": "r²SCAN supercell at one k-point, searched from several starting structures in PBEsol, corrected for its size, and set against HSE06's band edges, with the energies of the states that are stable or nearly so from a larger supercell of 160 atoms", "program": "VASP 6.6.1 for the supercells and the alignment of the band edges, and our DFT code for the host's permittivities, gap in HSE06 and competing phases, with our own scripts for the search, the relaxations and the size correction", "known_error": "As it's run here, against 33 measured levels of 4d and 5d metals on a site (21 in Si or Ge), this method was 0.18 eV off on average, or 14% of the gap (35% at worst), and mostly too high, where guessing mid-gap is 26% off. Any that it didn't find in the gap (5) count as at its edge. That passed our mark. The tests of the method as it's run here weren't blind: the calculation, and our rules for which values count, were refined after results on those cases had been seen, though nothing was fitted to them. Formation energies were checked only for 8 interstitial 3d metals in Si, and were 0.43 eV (16%) from measured ones on average, and mostly too low.", "formation_energies": "They are VASP's, all lowered by 0.29 eV, which is our DFT code's difference from it on single points at a charge of +2, each with its own elements. That is because VASP's PAW files here are lighter. At a charge of 0 the shifted energy still lies about 0.18 eV below our DFT code's."}, "values": {"host_band_gap_in_HSE06_eV": 4.2, "stable_charges": [3, 2, 1, 0], "transition_levels": [{"charges": "+3/+2", "above_valence_band_eV": 1.87, "below_conduction_band_eV": 2.33}, {"charges": "+2/+1", "above_valence_band_eV": 3.0, "below_conduction_band_eV": 1.2}, {"charges": "+1/0", "above_valence_band_eV": 4.0, "below_conduction_band_eV": 0.2}], "formation_energy_with_fermi_level_at_valence_band_top_eV": {"+3": -6.34, "+2": -4.47, "+1": -1.47, "0": 2.53}, "formation_energy_with_fermi_level_in_mid_gap_eV": -0.27, "growth_for_these_energies": {"chemical_potentials_from_elements_at_0_K_eV": {"W": 0.0, "Ga": 0.0}}, "unpaired_electrons": {"+3": 0, "+2": 1, "+1": 2, "0": 3}, "capture_of_a_carrier": {"charge_before": 3, "captures": "electron", "zero_phonon_line_eV": 2.33, "relaxation_energy_eV": 0.97, "mean_phonon_energy_meV": 79, "huang_rhys_factor": 12.2, "classical_barrier_to_nonradiative_capture_eV": 0.48, "emission_peak_if_radiative_eV": 1.36, "emission_width_at_300_K_eV": 0.68}}, "bader_charges": {"method": "Bader's partition of r²SCAN's density in our DFT code, on VASP's structures and spins, in units of e. They are usually much smaller than formal charges.", "by_the_cell's_charge": {"+3": {"guest": 3.2, "atom_that_it_replaces": 2.03, "nearest_neighbours": [{"element": "O", "count": 6, "mean_charge": -1.23, "in_the_perfect_crystal": -1.33}]}, "+2": {"guest": 2.85, "atom_that_it_replaces": 2.03, "nearest_neighbours": [{"element": "O", "count": 6, "mean_charge": -1.27, "in_the_perfect_crystal": -1.33}]}, "+1": {"guest": 2.46, "atom_that_it_replaces": 2.03, "nearest_neighbours": [{"element": "O", "count": 6, "mean_charge": -1.3, "in_the_perfect_crystal": -1.33}]}, "0": {"guest": 2.0, "atom_that_it_replaces": 2.03, "nearest_neighbours": [{"element": "O", "count": 6, "mean_charge": -1.32, "in_the_perfect_crystal": -1.33}]}}}, "second_code": {"method": "Our DFT code repeated the stable states in r²SCAN as single points on VASP's structures and spins, with its own PAW files and its own energies of the elements. It then searched each for a lower electronic state, with the spin free and the atoms held. The structures, the band edges, any change in a larger supercell and any hydrogen-like estimate are taken from the first calculation, so those aren't checked.", "levels_above_valence_band": {"(+3/+2)": {"VASP_eV": 1.87, "dft_eV": 2.01, "difference_as_percent_of_the_gap": 3.4}, "(+2/+1)": {"VASP_eV": 3.0, "dft_eV": 3.12, "difference_as_percent_of_the_gap": 2.8}, "(+1/0)": {"VASP_eV": 4.0, "dft_eV": 4.06, "difference_as_percent_of_the_gap": 1.6}}, "formation_energy_from_the_elements_in_mid_gap": {"dft_eV": -0.27}, "search_by_charge": {"+3": "It found no state more than 0.05 eV lower.", "+2": "It found no state more than 0.05 eV lower.", "+1": "It found no state more than 0.05 eV lower.", "0": "It found no state more than 0.05 eV lower."}}, "g0w0": {"method": "Our DFT code ran G₀W₀ from r²SCAN, without spin–orbit coupling, on the host's own cell, with a k-mesh of 5×3×5, and on the defect's closed shells, with the supercell's 80 sites and one k-point. A closed shell's quasiparticle gives the level with the atoms held, and our own code corrects that for the cell's size, taking its charge as a point. VASP's energy of the relaxation that follows is added where an electron leaves, and subtracted where one arrives. A level that takes several electrons at once is the mean of its steps. These levels weren't converged in the cell's size or checked against measurements, and a d or f level can depend strongly on the functional from which G₀W₀ starts.", "host's_gap_eV": 4.91, "levels": {"(+3/+2)": {"r²SCAN's_level_as_percent_of_HSE06's_gap": 45, "G₀W₀'s_level_above_its_valence_band_eV": 2.06, "as_percent_of_its_gap": 42, "steps": [{"from_charge": 3, "to_charge": 2, "G₀W₀'s_level_with_the_atoms_held_eV": 3.05, "r²SCAN's_relaxation_energy_eV": 0.96, "change_in_a_larger_supercell_eV": -0.03}]}}}}, "HSE06": {"method": {"name": "HSE06 supercell at one k-point, with the atoms relaxed from where r²SCAN left them after a search in PBEsol, and corrected for its size, with r²SCAN's changes of energy in a larger supercell of 160 atoms", "program": "Our DFT code, after the semilocal runs in VASP 6.6.1, with our own scripts for the search, the relaxations and the size correction", "known_error": "As it's run here, against 33 measured levels of 4d and 5d metals on a site (21 in Si or Ge), this method was 0.12 eV off on average, or 10% of the gap (32% at worst), and mostly too high, where guessing mid-gap is 26% off. Any that it didn't find in the gap (6) count as at its edge. That passed our mark. The tests of the method as it's run here weren't blind: the calculation, and our rules for which values count, were refined after results on those cases had been seen, though nothing was fitted to them."}, "values": {"host_band_gap_eV": 4.21, "stable_charges": [3, 2, 1, 0], "transition_levels": [{"charges": "+3/+2", "above_valence_band_eV": 1.87, "below_conduction_band_eV": 2.33}, {"charges": "+2/+1", "above_valence_band_eV": 2.97, "below_conduction_band_eV": 1.24}, {"charges": "+1/0", "above_valence_band_eV": 4.02, "below_conduction_band_eV": 0.18}], "capture_of_a_carrier": {"charge_before": 3, "captures": "electron", "zero_phonon_line_eV": 2.33, "relaxation_energy_eV": 1.07, "mean_phonon_energy_meV": 82, "huang_rhys_factor": 13.0, "classical_barrier_to_nonradiative_capture_eV": 0.38, "emission_peak_if_radiative_eV": 1.27, "emission_width_at_300_K_eV": 0.73}}}, "DD-RSH-CAM": {"method": {"name": "DD-RSH-CAM supercell at one k-point, with the atoms relaxed from where r²SCAN left them after a search in PBEsol, and corrected for its size, with r²SCAN's changes of energy in a larger supercell of 160 atoms", "program": "Our DFT code, after the semilocal runs in VASP 6.6.1, with our own scripts for the search, the relaxations and the size correction", "known_error": "As it's run here, against 31 measured levels of 4d and 5d metals on a site (21 in Si or Ge), this method was 0.17 eV off on average, or 13% of the gap (32% at worst), and mostly too high, where guessing mid-gap is 25% off. Any that it didn't find in the gap (6) count as at its edge. That passed our mark. It gave no value for 2 more. The tests of the method as it's run here weren't blind: the calculation, and our rules for which values count, were refined after results on those cases had been seen, though nothing was fitted to them."}, "values": {"host_band_gap_eV": 5.72, "stable_charges": [3, 2, 1, 0], "transition_levels": [{"charges": "+3/+2", "above_valence_band_eV": 2.7, "below_conduction_band_eV": 3.02}, {"charges": "+2/+1", "above_valence_band_eV": 3.78, "below_conduction_band_eV": 1.94}, {"charges": "+1/0", "above_valence_band_eV": 4.89, "below_conduction_band_eV": 0.83}], "capture_of_a_carrier": {"charge_before": 3, "captures": "electron", "zero_phonon_line_eV": 3.02, "relaxation_energy_eV": 1.16, "mean_phonon_energy_meV": 86, "huang_rhys_factor": 13.6, "classical_barrier_to_nonradiative_capture_eV": 0.74, "emission_peak_if_radiative_eV": 1.86, "emission_width_at_300_K_eV": 0.77}}}}, "formation_energy_from_the_elements_in_mid_gap": {"about": "The guest comes from its element at 0 K, and any atom that it replaces returns to its own, so no compound limits their chemical potentials. The Fermi level is in the middle of HSE06's gap, and each method has its own lowest charge there. The elements have r²SCAN's structures and magnetic orders in each method, but for weak moments and moves worth under 0.05 eV, and any change that r²SCAN found in a larger supercell is added in each. Unless it's noted otherwise, the r²SCAN and rev-vdW-DF2 values are VASP's, shifted by our DFT code's difference from it on single points in r²SCAN. The HSE06 value comes from the same code and supercells as its levels, with no dispersion forces. The rev-vdW-DF2 value comes from single points in VASP on r²SCAN's structures and spins, at each charge within 0.5 eV of the lowest in r²SCAN. HSE06's and rev-vdW-DF2's formation energies haven't been checked against measurements. HSE06's value rests on elemental W, and a hybrid is poorly suited to a metal with partly filled d bands. The shift of VASP's values is 0.29 eV downwards.", "r²SCAN": {"program": "VASP, shifted towards our DFT code", "charge": 2, "energy_eV": -0.27}, "HSE06": {"program": "our DFT code", "charge": 2, "energy_eV": -0.22, "by_charge_with_fermi_level_at_valence_band_top_eV": {"+3": -6.29, "+2": -4.42, "+1": -1.46, "0": 2.57}}, "rev-vdW-DF2": {"program": "VASP, shifted towards our DFT code", "charge": 2, "energy_eV": -0.27}, "agreement": {"on_the_sign": "they agree", "spread_eV": 0.05, "spread_as_percent_of_the_mean_size": 20}}, "explaining_quantities": {"about": "These are for the first supercell, and the charges that came out stable, except those whose energy is only an estimate. Each functional relaxes from the last one's structure, and stops once it's predicted to gain under 8 meV more (16 in r²SCAN, after its first step), so distances may be a few hundredths of an Å off its own minimum, or still the last one's. One k-point can split bonds that should be equal, by as much as 6% for a soft centre in a narrow gap, and so a splitting of that size doesn't show a real distortion. A guest's move off its site may be false too. Orbitals are Kohn–Sham ones at the supercell's one k-point, which misses the band edges, and count from that functional's own valence-band top with no correction for the cell's charge, so they aren't transition levels. The nearest atoms needn't all be bonded.", "host_band_edges_on_r²SCAN's_structure_with_the_mean_potentials_aligned": {"r²SCAN": {"valence_band_top_eV": 0.0, "conduction_band_bottom_eV": 3.0}, "HSE06": {"valence_band_top_eV": -0.86, "conduction_band_bottom_eV": 3.34}}, "host_static_permittivity_in_r²SCAN_principal_values": [10.1, 10.5, 12.4], "r²SCAN": {"moments_and_shares": "within VASP's atomic spheres", "nearest_atoms_of_the_replaced_atom_Å": {"O": [1.94, 1.95, 1.95, 2.01, 2.07, 2.07]}, "by_charge": {"+3": {"nearest_atoms_Å": {"O": [1.85, 1.86, 1.91, 1.96, 2.01, 2.02]}, "guest_off_its_site_Å": 0.05, "largest_move_of_a_host_atom_Å": 0.17, "the_cell's_moment_μB": 0, "highest_filled_orbital": {"eV": -0.16, "percent_on_the_guest": 0}, "lowest_empty_orbital": {"eV": 2.1, "percent_on_the_guest": 71}}, "+2": {"nearest_atoms_Å": {"O": [1.91, 1.94, 1.94, 1.97, 2.08, 2.08]}, "guest_off_its_site_Å": 0.03, "largest_move_of_a_host_atom_Å": 0.1, "the_cell's_moment_μB": 1, "moment_on_the_guest_μB": 0.87, "highest_filled_orbital": {"eV": 1.56, "percent_on_the_guest": 74}, "lowest_empty_orbital": {"eV": 2.66, "percent_on_the_guest": 73}}, "+1": {"nearest_atoms_Å": {"O": [1.98, 2.0, 2.04, 2.06, 2.1, 2.11]}, "guest_off_its_site_Å": 0.03, "largest_move_of_a_host_atom_Å": 0.08, "the_cell's_moment_μB": 2, "moment_on_the_guest_μB": 1.72, "highest_filled_orbital": {"eV": 2.53, "percent_on_the_guest": 75}, "lowest_empty_orbital": {"eV": 3.21, "percent_on_the_guest": 79}}, "0": {"nearest_atoms_Å": {"O": [2.08, 2.08, 2.08, 2.11, 2.14, 2.15]}, "guest_off_its_site_Å": 0.03, "largest_move_of_a_host_atom_Å": 0.15, "the_cell's_moment_μB": 3, "moment_on_the_guest_μB": 2.55, "highest_filled_orbital": {"eV": 3.29, "percent_on_the_guest": 81}, "lowest_empty_orbital": {"eV": 3.91, "percent_on_the_guest": 2}}}}, "HSE06": {"moments_and_shares": "Hirshfeld's and Voronoi's, in our DFT code", "nearest_atoms_of_the_replaced_atom_Å": {"O": [1.94, 1.94, 1.94, 2.01, 2.08, 2.08]}, "by_charge": {"+3": {"nearest_atoms_Å": {"O": [1.84, 1.84, 1.9, 1.94, 2.01, 2.01]}, "guest_off_its_site_Å": 0.04, "largest_move_of_a_host_atom_Å": 0.17, "the_cell's_moment_μB": 0, "highest_filled_orbital": {"eV": -0.17, "percent_on_the_guest": 0}, "lowest_empty_orbital": {"eV": 3.57, "percent_on_the_guest": 56}}, "+2": {"nearest_atoms_Å": {"O": [1.9, 1.93, 1.93, 1.95, 2.07, 2.07]}, "guest_off_its_site_Å": 0.02, "largest_move_of_a_host_atom_Å": 0.12, "the_cell's_moment_μB": 1, "moment_on_the_guest_μB": 0.77, "highest_filled_orbital": {"eV": 1.82, "percent_on_the_guest": 59}, "lowest_empty_orbital": {"eV": 4.18, "percent_on_the_guest": 58}}, "+1": {"nearest_atoms_Å": {"O": [1.96, 1.97, 2.03, 2.04, 2.08, 2.1]}, "guest_off_its_site_Å": 0.04, "largest_move_of_a_host_atom_Å": 0.08, "the_cell's_moment_μB": 2, "moment_on_the_guest_μB": 1.55, "highest_filled_orbital": {"eV": 2.82, "percent_on_the_guest": 61}, "lowest_empty_orbital": {"eV": 4.84, "percent_on_the_guest": 60}}, "0": {"nearest_atoms_Å": {"O": [2.07, 2.08, 2.08, 2.09, 2.12, 2.12]}, "guest_off_its_site_Å": 0.05, "largest_move_of_a_host_atom_Å": 0.13, "the_cell's_moment_μB": 3, "moment_on_the_guest_μB": 2.34, "highest_filled_orbital": {"eV": 3.74, "percent_on_the_guest": 66}, "lowest_empty_orbital": {"eV": 5.15, "percent_on_the_guest": 1}}}}, "DD-RSH-CAM": {"moments_and_shares": "Hirshfeld's and Voronoi's, in our DFT code", "nearest_atoms_of_the_replaced_atom_Å": {"O": [1.94, 1.94, 1.94, 2.01, 2.08, 2.08]}, "by_charge": {"+3": {"nearest_atoms_Å": {"O": [1.83, 1.83, 1.9, 1.92, 2.0, 2.01]}, "guest_off_its_site_Å": 0.05, "largest_move_of_a_host_atom_Å": 0.18, "the_cell's_moment_μB": 0, "highest_filled_orbital": {"eV": -0.17, "percent_on_the_guest": 0}, "lowest_empty_orbital": {"eV": 5.18, "percent_on_the_guest": 56}}, "+2": {"nearest_atoms_Å": {"O": [1.9, 1.92, 1.92, 1.94, 2.07, 2.07]}, "guest_off_its_site_Å": 0.01, "largest_move_of_a_host_atom_Å": 0.12, "the_cell's_moment_μB": 1, "moment_on_the_guest_μB": 0.79, "highest_filled_orbital": {"eV": 1.85, "percent_on_the_guest": 58}, "lowest_empty_orbital": {"eV": 5.79, "percent_on_the_guest": 59}}, "+1": {"nearest_atoms_Å": {"O": [1.95, 1.98, 2.03, 2.04, 2.07, 2.1]}, "guest_off_its_site_Å": 0.03, "largest_move_of_a_host_atom_Å": 0.08, "the_cell's_moment_μB": 2, "moment_on_the_guest_μB": 1.58, "highest_filled_orbital": {"eV": 2.84, "percent_on_the_guest": 62}, "lowest_empty_orbital": {"eV": 6.48, "percent_on_the_guest": 59}}, "0": {"nearest_atoms_Å": {"O": [2.07, 2.07, 2.08, 2.1, 2.14, 2.14]}, "guest_off_its_site_Å": 0.04, "largest_move_of_a_host_atom_Å": 0.14, "the_cell's_moment_μB": 3, "moment_on_the_guest_μB": 2.39, "highest_filled_orbital": {"eV": 3.77, "percent_on_the_guest": 67}, "lowest_empty_orbital": {"eV": 6.7, "percent_on_the_guest": 1}}}}}, "structure": {"host": {"relaxed_in": "r²SCAN", "relaxed_by": "our DFT code", "cell": {"a": 12.256, "b": 3.04, "c": 5.809, "beta": 103.81}, "sites": [["Ga", "4i", 0.0905, 0, 0.2948], ["Ga", "4i", 0.3413, 0, 0.1856], ["O", "4i", 0.1642, 0, 0.6091], ["O", "4i", 0.1733, 0, 0.0635], ["O", "4i", 0.4963, 0, 0.7562]], "starting_structure": "a measured one from the Crystallography Open Database"}, "defect_in_r²SCAN": {"supercell_vectors_Å": [[7.517, 1.52, -5.638], [-6.128, 7.599, -0.002], [4.74, 7.599, 5.643]], "the_16_nearest_atoms_from_the_guest_by_charge_Å": {"+3": [["O", -0.29, 1.43, 1.15], ["O", -0.28, -1.44, 1.14], ["O", 1.89, -0.01, 0.26], ["O", -1.86, 0.0, -0.62], ["O", 0.19, 1.42, -1.41], ["O", 0.2, -1.42, -1.42], ["Ga", 0.01, -3.16, -0.09], ["Ga", 0.01, 3.17, -0.07], ["Ga", -1.76, 1.57, -2.19], ["Ga", -1.76, -1.56, -2.2], ["O", 1.13, 0.0, 3.13], ["Ga", -3.34, 0.0, 0.61], ["Ga", 2.97, 1.57, 0.57], ["Ga", 0.17, -1.54, 3.04], ["Ga", 0.16, 1.54, 3.05], ["Ga", 2.99, -1.58, 0.58]], "+2": [["O", 1.89, 0.0, 0.27], ["O", -0.31, -1.53, 1.15], ["O", -0.31, 1.53, 1.16], ["O", -1.87, 0.0, -0.62], ["O", 0.16, 1.54, -1.39], ["O", 0.17, -1.54, -1.4], ["Ga", -0.01, -3.13, -0.05], ["Ga", -0.01, 3.14, -0.04], ["Ga", -1.76, 1.58, -2.16], ["Ga", -1.77, -1.57, -2.16], ["O", 1.09, 0.0, 3.15], ["Ga", 0.12, -1.54, 3.0], ["Ga", 0.11, 1.54, 3.0], ["Ga", -3.33, -0.01, 0.63], ["Ga", 2.95, 1.58, 0.6], ["Ga", 2.96, -1.57, 0.61]], "+1": [["O", 1.95, 0.02, 0.34], ["O", -0.37, -1.55, 1.21], ["O", -0.39, 1.59, 1.21], ["O", -1.94, 0.01, -0.68], ["O", 0.15, 1.57, -1.39], ["O", 0.14, -1.57, -1.4], ["Ga", -0.03, -3.1, 0.0], ["Ga", -0.03, 3.11, 0.01], ["Ga", -1.77, -1.54, -2.11], ["Ga", -1.77, 1.56, -2.11], ["Ga", -3.3, 0.01, 0.63], ["Ga", 0.11, -1.53, 3.01], ["Ga", 0.1, 1.55, 3.0], ["O", 1.09, 0.01, 3.2], ["Ga", 2.94, -1.55, 0.64], ["Ga", 2.94, 1.58, 0.64]], "0": [["O", -0.38, 1.64, 1.22], ["O", 2.04, 0.0, 0.42], ["O", -0.38, -1.64, 1.22], ["O", -1.98, 0.0, -0.72], ["O", 0.14, -1.62, -1.4], ["O", 0.14, 1.62, -1.4], ["Ga", 0.0, -3.09, 0.04], ["Ga", 0.0, 3.1, 0.02], ["Ga", -1.75, -1.54, -2.08], ["Ga", -1.75, 1.54, -2.09], ["Ga", -3.25, 0.0, 0.64], ["Ga", 0.12, 1.53, 2.97], ["Ga", 0.12, -1.54, 2.97], ["Ga", 2.96, -1.54, 0.67], ["Ga", 2.96, 1.55, 0.67], ["O", 1.11, 0.0, 3.23]]}}}, "notes": {"on all the methods": ["Charges from +3 to −1 were calculated, in a supercell of 80 atoms whose images lie 9.5 Å apart. There, at one mean-value k-point, away from Γ, VASP relaxed 62 defect structures with PBEsol, and then, with r²SCAN, the best at each charge that the defect held. A relaxation stops, often at its first step in the second functional, once it is predicted to gain under 4 meV more in the first or 8 meV in the second (16 after its first step), and that gain is counted. One that runs out of steps may have up to 50 meV left. The size correction (after Kumagai and Oba) uses a static permittivity of 10.1 to 12.5 by axis. Of the structures in PBEsol, 16 began from random distortions on the reported site, at charges of +3, +2, +1 and 0. Where PBEsol left other forms near the best there, the lowest few were relaxed in r²SCAN too. That stage found no clearly lower state that is counted. Each of two sites of Ga had its own search through the charges. The numbers here are for the site Ga2, on which the defect costs least in r²SCAN, to within 0.05 eV, at a charge of 0.", "The levels on the other site are only for information, and are from r²SCAN's energies in the first supercell, counted from HSE06's valence-band top. On Ga1 it costs 0.38 eV more in mid-gap, and has (+3/+2) at 2.41 eV; (+2/+1) at 3.46 eV; (+1/0) shallow, about 0.03 eV from the conduction-band bottom by a hydrogen-like model.", "Only the nearest neighbours are listed, so longer bonds may be left out.", "An element's sites are numbered in the order in which the structure lists them.", "Every value leaves out spin–orbit coupling, which in r²SCAN hardly changes the host's gap. It is strong in the 5d shell of W, so any level or spin that involves that shell is less sure.", "The host was relaxed with its symmetry kept. On a coarser k-mesh that both codes took, VASP's gap with the supercell's PAW files differs from our DFT code's in HSE06 by −0.022 eV (−0.5%), and in DD-RSH-CAM by −0.020 eV (−0.4%).", "DD-RSH-CAM's share of exact exchange comes from the electronic permittivity in r²SCAN, and wasn't made self-consistent. Fitted to the screening in the random-phase approximation on r²SCAN's bands, its inverse range is 1.48 Å⁻¹.", "The search can still miss a lower structure. In 91 settled defects of a random sample, twelve further random starting structures at each charge that they held lowered the least energy at some Fermi level by over 0.1 eV in 11, in r²SCAN's first supercell. The median of those falls was 0.4 eV (17% of the gap), and the largest 1.9 eV. Counting unstable charges too, 27 of 424 states fell by over 0.1 eV. This record's values include no such further random structures.", "To scale any error here, 0.1 eV is 2.4% of this crystal's gap in HSE06. The tests and other runs of ours that the methods' notes cite mostly used earlier builds of the programs."], "on r²SCAN": ["Aligned by the mean electrostatic potential, HSE06's valence-band top lies 0.86 eV below r²SCAN's, and its conduction-band bottom 0.34 eV above r²SCAN's, whose gap is 3.00 eV with the supercell's settings. Unless it is said below, a deep level stays put while those edges move, so its depth changes by that edge's shift.", "With r²SCAN, VASP also relaxed the states that are stable or nearly so in a larger supercell, of 160 atoms whose images lie 12.2 Å apart, and corrected them likewise. That changed their energies by 0.00 eV at +3, −0.02 eV at +2, −0.03 eV at +1 and −0.04 eV at 0. The results include those changes, while the structures and the relaxation that follows a capture are the first cell's. Any other charge takes the change of the nearest one that was repeated. Counting from the valence-band top, the first cell alone gave (+3/+2) at 1.90 eV; (+2/+1) at 3.00 eV; (+1/0) at 4.01 eV.", "At a charge of +3, it has 6 O at 1.85 to 2.02 Å, where Ga had 6 O at 1.94 to 2.08 Å. At a charge of +2, with one unpaired electron and 85% of the atoms' spin on one W, it has 6 O at 1.91 to 2.08 Å, where Ga had 6 O at 1.94 to 2.08 Å. At a charge of +1, with two unpaired electrons and 89% of the atoms' spin on one W, it has 6 O at 1.98 to 2.11 Å, where Ga had 6 O at 1.94 to 2.08 Å. At a charge of 0, with three unpaired electrons and 90% of the atoms' spin on one W, it has 6 O at 2.08 to 2.15 Å, where Ga had 6 O at 1.94 to 2.08 Å.", "At a charge of +3 the defect can capture an electron from the conduction-band bottom, which frees 2.33 eV. The atoms then move, by 1.6 amu^½ Å in mass-weighted distance, and give 0.97 eV to phonons, so the emission peaks at 1.36 eV. Of that relaxation, 0.35 eV is the correction for the cell's size, mostly for the ions' polarisation beyond it. The motion and its forces are only those within the cell. By the forces that set off that motion, the phonons' mean energy is 79 meV, and so the Huang–Rhys factor is 12. That makes the band 0.65 eV wide at half its height in the cold, and 0.68 eV at 300 K. The two states' parabolas cross 0.48 eV up, which is the classical barrier to capture without light. Any error in HSE06's gap passes into these energies. Stiff modes rule the phonons' mean energy, so the Huang–Rhys factor is a lower bound. This isn't the light of a transition within W's own d or f shells, which wasn't calculated. In our tests of an earlier version of this method in GaN, emission peaks were 0.15 to 0.9 eV too low, or 4 to 26% of its gap.", "Where W has a partly filled d or f shell, its levels are less sure, since r²SCAN misplaces such a shell.", "The size correction reaches 1.8 eV in the first supercell, so the energy at a charge of +3 is less sure. HSE06 often makes so wide a gap too narrow, by a few tenths of an eV or, in the widest, by over 2 eV, so levels may lie further from one edge or both than is given, and one just inside the true gap may be missed. The edges' error also passes into the formation energies of charged states, and of those with a shallow or localised carrier.", "The formation energies count from the elements at 0 K, and not from a real growth, since a compound that limits that is held out so that predictions can be checked on it. So they don't tell how readily the defect forms, and may be below zero."], "on HSE06": ["Our DFT code then relaxed the perfect cell and four of the defect's structures in HSE06, on the same lattice. The perfect cell's atoms moved by up to 0.02 Å, which gained 0.03 eV, and the defect's structures were given the same moves beforehand. The valence-band top and the gap of 4.21 eV are HSE06's by our DFT code for the crystal's own cell, whose atoms were relaxed likewise, but on a k-mesh and with its symmetry kept. That widened the gap by 0.01 eV.", "At each structure's end our DFT code searched for a lower electronic state, with the net spin free. The atoms were held in that search, so it can miss a state that is lower only once they have moved. For the states that count it found none more than 0.03 eV lower.", "With r²SCAN, VASP also relaxed the states that are stable or nearly so in a larger supercell, of 160 atoms whose images lie 12.2 Å apart, and corrected them likewise. That changed their energies by 0.00 eV at +3, −0.02 eV at +2, −0.03 eV at +1 and −0.04 eV at 0. HSE06 wasn't run in that cell, and its energies at those charges are given the same changes. Any other charge takes the change of the nearest one that was repeated.", "As the Fermi level rises through the gap, the defect's charge goes from +3 to +2, then +1, then 0. (+3/+2) lies 1.87 eV above the valence-band top and 2.33 eV below the conduction-band bottom. (+2/+1) lies 2.97 eV above the valence-band top and 1.24 eV below the conduction-band bottom. (+1/0) lies 4.02 eV above the valence-band top and 0.18 eV below the conduction-band bottom. No negative state was found to be stable in the gap.", "Counting from the valence-band top, the study from r²SCAN's energies, in HSE06's gap of 4.20 eV on r²SCAN's structure, has (+3/+2) at 1.87 eV; (+2/+1) at 3.00 eV; (+1/0) at 4.00 eV.", "At a charge of +3, it has 6 O at 1.84 to 2.01 Å, where Ga had 6 O at 1.94 to 2.08 Å. At a charge of +2, with one unpaired electron and 76% of the atoms' spin on one W, it has 6 O at 1.90 to 2.07 Å, where Ga had 6 O at 1.94 to 2.08 Å. At a charge of +1, with two unpaired electrons and 77% of the atoms' spin on one W, it has 6 O at 1.96 to 2.10 Å, where Ga had 6 O at 1.94 to 2.08 Å. At a charge of 0, with three unpaired electrons and 78% of the atoms' spin on one W, it has 6 O at 2.07 to 2.12 Å, where Ga had 6 O at 1.94 to 2.08 Å.", "The defect's own relaxation in HSE06 gained 0.06 eV at +3, 0.04 eV at +2, 0.05 eV at +1 and 0.02 eV at 0.", "At a charge of +3 the defect can capture an electron from the conduction-band bottom, which frees 2.33 eV. The atoms then move, by 1.8 amu^½ Å in mass-weighted distance, and give 1.07 eV to phonons, so the emission peaks at 1.27 eV. Of that relaxation, 0.34 eV is the correction for the cell's size, mostly for the ions' polarisation beyond it. The motion and its forces are only those within the cell. By the forces that set off that motion, the phonons' mean energy is 82 meV, and so the Huang–Rhys factor is 13. That makes the band 0.70 eV wide at half its height in the cold, and 0.73 eV at 300 K. The two states' parabolas cross 0.38 eV up, which is the classical barrier to capture without light. Any error in HSE06's gap passes into these energies. Stiff modes rule the phonons' mean energy, so the Huang–Rhys factor is a lower bound. This isn't the light of a transition within W's own d or f shells, which wasn't calculated. This hybrid's light, as it's calculated here, wasn't checked against measurement.", "Where W has a partly filled d or f shell, its levels are less sure, since its starting structures and spins come from semilocal functionals, and a hybrid too can misplace such a shell.", "HSE06 often makes so wide a gap too narrow, by a few tenths of an eV or, in the widest, by over 2 eV, so levels may lie further from one edge or both than is given, and one just inside the true gap may be missed."], "on DD-RSH-CAM": ["Our DFT code then relaxed the perfect cell and four of the defect's structures in DD-RSH-CAM, on the same lattice. The perfect cell's atoms moved by up to 0.06 Å, which gained 0.18 eV, and the defect's structures were given the same moves beforehand. The valence-band top and the gap of 5.72 eV are DD-RSH-CAM's by our DFT code for the crystal's own cell, whose atoms were relaxed likewise, but on a k-mesh and with its symmetry kept. That widened the gap by 0.04 eV. DD-RSH-CAM's share of exact exchange falls from 100% at short range to 26% at long range, which is the inverse of the crystal's electronic permittivity, and is half way between at 0.3 Å.", "At each structure's end our DFT code searched for a lower electronic state, with the net spin free. The atoms were held in that search, so it can miss a state that is lower only once they have moved. For the states that count it found none more than 0.03 eV lower.", "With r²SCAN, VASP also relaxed the states that are stable or nearly so in a larger supercell, of 160 atoms whose images lie 12.2 Å apart, and corrected them likewise. That changed their energies by 0.00 eV at +3, −0.02 eV at +2, −0.03 eV at +1 and −0.04 eV at 0. DD-RSH-CAM wasn't run in that cell, and its energies at those charges are given the same changes. Any other charge takes the change of the nearest one that was repeated.", "As the Fermi level rises through the gap, the defect's charge goes from +3 to +2, then +1, then 0. (+3/+2) lies 2.70 eV above the valence-band top and 3.02 eV below the conduction-band bottom. (+2/+1) lies 3.78 eV above the valence-band top and 1.94 eV below the conduction-band bottom. (+1/0) lies 4.89 eV above the valence-band top and 0.83 eV below the conduction-band bottom. No negative state was found to be stable in the gap.", "Counting from the valence-band top, the study from r²SCAN's energies, in HSE06's gap of 4.2 eV, has (+3/+2) at 1.87 eV; (+2/+1) at 3.00 eV; (+1/0) at 4.00 eV. That puts (+3/+2) 2.33 eV, (+2/+1) 1.19 eV and (+1/0) 0.20 eV below HSE06's conduction-band bottom.", "At a charge of +3, it has 6 O at 1.83 to 2.01 Å, where Ga had 6 O at 1.93 to 2.08 Å. At a charge of +2, with one unpaired electron and 77% of the atoms' spin on one W, it has 6 O at 1.90 to 2.07 Å, where Ga had 6 O at 1.93 to 2.08 Å. At a charge of +1, with two unpaired electrons and 79% of the atoms' spin on one W, it has 6 O at 1.95 to 2.10 Å, where Ga had 6 O at 1.93 to 2.08 Å. At a charge of 0, with three unpaired electrons and 80% of the atoms' spin on one W, it has 6 O at 2.07 to 2.14 Å, where Ga had 6 O at 1.93 to 2.08 Å.", "The defect's own relaxation in DD-RSH-CAM gained 0.11 eV at +3, 0.07 eV at +2, 0.06 eV at +1 and 0.03 eV at 0.", "At a charge of +3 the defect can capture an electron from the conduction-band bottom, which frees 3.02 eV. The atoms then move, by 1.8 amu^½ Å in mass-weighted distance, and give 1.16 eV to phonons, so the emission peaks at 1.86 eV. Of that relaxation, 0.35 eV is the correction for the cell's size, mostly for the ions' polarisation beyond it. The motion and its forces are only those within the cell. By the forces that set off that motion, the phonons' mean energy is 86 meV, and so the Huang–Rhys factor is 14. That makes the band 0.74 eV wide at half its height in the cold, and 0.77 eV at 300 K. The two states' parabolas cross 0.74 eV up, which is the classical barrier to capture without light. Any error in DD-RSH-CAM's gap passes into these energies. Stiff modes rule the phonons' mean energy, so the Huang–Rhys factor is a lower bound. This isn't the light of a transition within W's own d or f shells, which wasn't calculated. This hybrid's light, as it's calculated here, wasn't checked against measurement.", "Where W has a partly filled d or f shell, its levels are less sure, since its starting structures and spins come from semilocal functionals, and a hybrid too can misplace such a shell.", "In our tests on oxides of Zn, Cd or main-group metals, DD-RSH-CAM's gap was usually wider than the measured one, in nine of them by 0.7 eV on average. So this gap may be too wide, and levels may lie nearer one edge or both than is given."]}, "run_times": ["HSE06 single point, with a search for lower states, in our DFT code (80 atoms): 228 s on 8 vCPUs (AMD EPYC).", "HSE06 relaxation, with a search for lower states, in our DFT code, 5 runs (80 atoms): 163 to 1,613 s each on 8 vCPUs (AMD EPYC, Intel Xeon).", "HSE06 band edges of the host in our DFT code (10 atoms): 18 s on 16 vCPUs (AMD EPYC).", "HSE06 relaxation of the host's own cell in our DFT code (10 atoms): 97 s on 8 vCPUs (Intel Xeon).", "HSE06 band edges of the host in our DFT code (10 atoms): 29 s on 8 vCPUs (AMD EPYC).", "DD-RSH-CAM single point, with a search for lower states, in our DFT code (80 atoms): 378 s on 8 vCPUs (AMD EPYC).", "DD-RSH-CAM relaxation, with a search for lower states, in our DFT code, 3 runs (80 atoms): 300 to 1,403 s each on 8 vCPUs (AMD EPYC, Intel Xeon).", "DD-RSH-CAM band edges of the host in our DFT code (10 atoms): 24 s on 16 vCPUs (AMD EPYC).", "DD-RSH-CAM relaxation of the host's own cell in our DFT code (10 atoms): 240 s on 8 vCPUs (Intel Xeon).", "DD-RSH-CAM band edges of the host in our DFT code (10 atoms): 210 s on 8 vCPUs (Intel Xeon).", "DD-RSH-CAM relaxation, with a search for lower states, in our DFT code (80 atoms): 50 s on one H200.", "DD-RSH-CAM relaxation, with a search for lower states, in our DFT code (80 atoms): 61 s on one H100.", "HSE06 single point, with a search for lower states, in our DFT code (80 atoms): 20 s on one H100.", "DD-RSH-CAM single point, with a search for lower states, in our DFT code (80 atoms): 36 s on one H100.", "HSE06 single point of a reference in our DFT code, 2 runs (1 to 4 atoms): 19 to 37 s each on 8 vCPUs (AMD EPYC).", "r²SCAN single point, with a search for lower states, in our DFT code, 5 runs (80 atoms): 55 to 144 s each on 8 vCPUs (AMD EPYC, Intel Xeon).", "r²SCAN single point of a reference in our DFT code, 2 runs (1 to 4 atoms): 4 s each on 8 vCPUs (AMD EPYC).", "G₀W₀ of the host in our DFT code (10 atoms): 16 s on 16 vCPUs (AMD EPYC).", "G₀W₀ of a doped supercell in our DFT code (80 atoms): 93 s on 16 vCPUs (AMD EPYC)."]}